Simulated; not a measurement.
{"title": "On β-ZrF₄(-111), Hhfac hands one hfac to one Zr atom, and leaves with one of the surface's halogen atoms", "sort": "barrier of a ligand exchange", "process": "A model of a step in thermal atomic layer etching. Materials and reagents are varied systematically, so this pair needn't be a known or workable etch.", "equation": "F* + Hhfac → hfac* + HF", "notation": "A star marks what is bound to the surface. Each gas is the one written molecule, though some would condense or form dimers, as those of Al and Ga do strongly. hfac is hexafluoroacetylacetonate.", "surface": "β-ZrF₄(-111). The reacting atom is one of the top Zr atoms, chosen for its low coordination. It starts with 6 F as neighbours, of which 1 F is terminal. Only paths that hand the ligand to that atom were searched.", "series": [{"series": "On fluorides and fluorinated surfaces, Hhfac hands one hfac to a metal atom, and leaves with one of the surface's halogen atoms", "what_changes": "the surface", "here": "β-ZrF₄(-111)"}, {"series": "On surfaces of ZrF₄, Hhfac hands one hfac to a metal atom, and leaves with one of the surface's halogen atoms", "what_changes": "the face or the site", "here": "β-ZrF₄(-111)"}, {"series": "On β-ZrF₄(-111), HL hands one L to one Zr atom, and leaves with one of the surface's halogen atoms", "what_changes": "the ligand L", "here": "hfac"}], "method": {"slab": "The slab was cut from the crystal, at r²SCAN+rVV10's lattice, as a stoichiometric and nonpolar one whose ending the learned potential PET-MAD chose. Both its sides were relaxed in r²SCAN+rVV10 before its lowest atoms were held. For this record DFT relaxed all but the 40 held atoms of the slab's 135 (Zr₂₇F₁₀₈), in a periodic cell of 12.59 by 15.35 Å at 112° (1.80 nm²) that is 27.5 Å high.", "dft": "Plane-wave PAW DFT in our DFT code, with a cutoff of 570 eV (around which the plane waves fade out), the Γ point alone, Gaussian smearing of 0.02 eV and a dipole correction. Each gas is one molecule in a box, at the same cutoff. Structures were converged on r²SCAN+rVV10's own forces, to 0.03 eV/Å unless a doubt says otherwise, by our optimiser, in which a learned potential only chooses the next point. Each energy is then a single point with a search for lower electronic states, magnetic ones included. The values in HSE06-D3(BJ), rev-vdW-DF2, RPBE and ωB97M-V are such single points on r²SCAN+rVV10's structures, and not those methods' own minima or saddles. RPBE has no dispersion term, so can put a state that dispersion binds, as it does a large adsorbed molecule, far too high. VASP 6.6.1 repeated r²SCAN+rVV10's single points, with its own PAW datasets and a cutoff of 600 eV.", "search": "Paths were searched with the potential PET-MAD (PET-MAD-S 1.6, learned from r²SCAN without spin), with D3(BJ) added. From 30 choices of reacting atoms it relaxed 224 poses with the bonds half made, tried to climb from 37 of them to saddles, and drove the bonds from 20 other starts, and found 8 paths, repeats included. The choices were of these sorts: H goes to a terminal F of the same Zr atom; H goes to a terminal F that isn't bonded to that Zr atom; H goes to a bridging F of the same Zr atom. 3 of the lowest paths were then tried in DFT. The record gives one that runs downhill from the gas if there is one, and otherwise the lowest, preferring those without side reactions. Each saddle has a negative curvature in DFT, and was followed down on both sides. A lower path, or another reaction altogether, may exist. Any barrier between the gas and the path's start wasn't searched for in DFT. Where a path's products lie above its saddle, it was ranked mostly by their energy in the potential. The potential also searched for deeper bound states, from about 30 starts in which the ligand had already passed. By the potential, none was deep enough for its rise to the products to exceed the path's largest.", "zero_point_terms": "They are harmonic, from the vibrations of 12 atoms at and around the reacting bonds, with all the others held. None is given for a value whose free molecule isn't wholly among those atoms.", "warnings": "The optimiser's points go through the program's interface for dynamics, which can warn of a trajectory's energy whenever the search jumps to an unrelated structure. A real change of electronic state at a given structure shows against its single point, and is then listed as a doubt."}, "known_errors": ["This sort missed our check against the temperatures at which chlorosilanes begin to exchange Cl for F on fluoride powders, which tests only an order. Over 14 cases, the path's highest point over the free reagent in r²SCAN+rVV10 put 16 of 22 like pairs (73%) in the measured order, where the mark was 75% and chance gives 50%. No other reagent or sort of surface was tested. Si(CH₃)₄, which doesn't react, lay above SiCl₄ on 5 of the 5 fluorides that have both values, where the mark was 5 of 6. No single step's measured barrier was found.", "A search with twice the effort and another seed led DFT to a highest saddle or a product over 0.1 eV lower in 8 of 28 repeated cases (by up to 1.19 eV), and to another sort of outcome in 3. On bare oxides alone, it found a lower one in 4 of 7. A finer k-mesh changed 14 cases' energies by 0.003 eV on average (0.4% of their mean size), and by at most 0.01.", "Molecules and crystals passed our check of the changes between like cases, against measured or tabulated enthalpies, which include the vibrations that these energies lack. r²SCAN+rVV10's mean errors, with their shares of the enthalpies' mean size, were 0.17 eV (5%) for 19 sublimations of halides, 0.10 eV (9%) for 13 gaseous dimers and adducts, 0.31 eV (33%) for 9 gas reactions that each exchange two to four F for Cl (half of it from InF₃ alone) and 0.33 eV (35%) for 4 reactions that form gaseous acetylacetonates. In the first two groups its values mostly lie above the enthalpies. On r²SCAN+rVV10's structures the four shares were 4, 8, 50 and 52% in HSE06-D3(BJ); 11, 10, 39 and 46% in rev-vdW-DF2; 43, 42, 41 and 53% in RPBE; 4, 5, 35 and 24% in ωB97M-V.", "Energies are electronic ones, extrapolated to no smearing, with no zero-point, thermal or entropy terms and no spin–orbit coupling. They hold for this slab and coverage, and the slab's size wasn't varied for this case."], "doubts": ["Some of these results are doubtful; see the notes after them."], "reacting_bonds": {"site_and_mechanism": "H goes to a terminal F of the same Zr atom", "bonds_to_form": ["O137–Zr17", "H136–F112"], "bonds_to_break": ["H136–O149"], "bonds_free_to_break_or_stay": ["F112–Zr17"]}, "outcome": "One saddle was found on the path. The step's largest rise is from the adsorbed complex to the products apart.", "values": [{"quantity": "barrier", "definition": "The energy of the saddle less that of the adsorbed complex. The path itself starts 0.30 eV above the latter, and no barrier between those two was calculated.", "eV": {"r²SCAN+rVV10": 0.86, "HSE06-D3(BJ)": 0.92, "rev-vdW-DF2": 0.89, "RPBE": 0.88, "ωB97M-V": 0.93, "r²SCAN+rVV10 in VASP": 0.86}, "agreement": "The slab's 4 methods with dispersion span 0.07 eV, or 8% of r²SCAN+rVV10's value.", "zero_point_term_to_add_eV": {"r²SCAN+rVV10": -0.06}}, {"quantity": "saddle's energy from the gas", "definition": "The energy of the saddle less that of the reactants apart. It's negative where the saddle lies below the gas's level.", "eV": {"r²SCAN+rVV10": -0.19, "HSE06-D3(BJ)": 0.04, "rev-vdW-DF2": 0.13, "RPBE": 1.18, "ωB97M-V": -0.12, "r²SCAN+rVV10 in VASP": -0.18}, "agreement": "The slab's 4 methods with dispersion disagree on the sign, and span 0.32 eV, or 168% of r²SCAN+rVV10's value. RPBE, without dispersion, has the opposite sign to r²SCAN+rVV10."}, {"quantity": "reverse barrier", "definition": "The energy of the saddle less that of the path's end.", "eV": {"r²SCAN+rVV10": 0.13, "HSE06-D3(BJ)": 0.11, "rev-vdW-DF2": 0.1, "RPBE": 0.07, "ωB97M-V": 0.18, "r²SCAN+rVV10 in VASP": 0.13}, "agreement": "The slab's 4 methods with dispersion span 0.08 eV, or 62% of r²SCAN+rVV10's value.", "zero_point_term_to_add_eV": {"r²SCAN+rVV10": -0.01}}, {"quantity": "largest rise", "definition": "Each method's own largest rise from one state to a later one, between the reactants and the products, among the states that it calculated. In r²SCAN+rVV10 it's from the adsorbed complex to the products apart.", "eV": {"r²SCAN+rVV10": 0.91, "HSE06-D3(BJ)": 0.92, "rev-vdW-DF2": 0.89, "RPBE": 1.18, "ωB97M-V": 0.93, "r²SCAN+rVV10 in VASP": 0.91}, "agreement": "The slab's 4 methods with dispersion span 0.04 eV, or 4% of r²SCAN+rVV10's value.", "zero_point_term_to_add_eV": {"r²SCAN+rVV10": -0.11}}, {"quantity": "adsorption energy", "definition": "The energy of the adsorbed complex less that of the reactants apart. It's negative where the gas binds, before it reacts. Only places near the reacting sites were searched.", "eV": {"r²SCAN+rVV10": -1.06, "HSE06-D3(BJ)": -0.88, "rev-vdW-DF2": -0.76, "RPBE": 0.3, "ωB97M-V": -1.06, "r²SCAN+rVV10 in VASP": -1.04}, "agreement": "The slab's 4 methods with dispersion agree on the sign, and span 0.30 eV, or 28% of r²SCAN+rVV10's value. RPBE, without dispersion, has the opposite sign to r²SCAN+rVV10."}, {"quantity": "reaction energy", "definition": "The energy of the products apart less that of the reactants apart. It's negative where the step releases energy. The surface after was relaxed from this path's end, and may not be in its lowest form.", "eV": {"r²SCAN+rVV10": -0.15, "HSE06-D3(BJ)": -0.17, "rev-vdW-DF2": 0.02, "RPBE": 0.65, "ωB97M-V": -0.18, "r²SCAN+rVV10 in VASP": -0.14}, "agreement": "The slab's 4 methods with dispersion lie on both sides of zero, and span 0.20 eV, or 133% of r²SCAN+rVV10's value. RPBE, without dispersion, has the opposite sign to r²SCAN+rVV10."}, {"quantity": "reaction energy before anything leaves", "definition": "The energy of the path's end less that of the reactants apart.", "eV": {"r²SCAN+rVV10": -0.32, "HSE06-D3(BJ)": -0.08, "rev-vdW-DF2": 0.03, "RPBE": 1.11, "ωB97M-V": -0.31, "r²SCAN+rVV10 in VASP": -0.31}, "agreement": "The slab's 4 methods with dispersion lie on both sides of zero, and span 0.35 eV, or 109% of r²SCAN+rVV10's value. RPBE, without dispersion, has the opposite sign to r²SCAN+rVV10."}, {"quantity": "desorption energy of what leaves", "definition": "The energy of the products apart less that of the path's end. It includes the surface's relaxation afterwards, and no barrier to it was searched for.", "eV": {"r²SCAN+rVV10": 0.17, "HSE06-D3(BJ)": -0.09, "rev-vdW-DF2": -0.01, "RPBE": -0.46, "ωB97M-V": 0.12, "r²SCAN+rVV10 in VASP": 0.17}, "agreement": "The slab's 4 methods with dispersion disagree on the sign, and span 0.26 eV, or 153% of r²SCAN+rVV10's value. RPBE, without dispersion, has the opposite sign to r²SCAN+rVV10.", "zero_point_term_to_add_eV": {"r²SCAN+rVV10": -0.06}}], "notes": ["No rate is given, since the barrier or the vibrations that were calculated don't support one."], "states": {"about": "All of these are r²SCAN+rVV10's, unless a key names another method. An atom's number is its place in the cell, and a bonded neighbour is any atom within about 1.3 times the sum of the covalent radii, which at a saddle can be a mere contact. Energies count from the surface before the step, with any arriving gas far away. An imaginary wavenumber is from DFT's curvature along a direction that the optimiser's model gave, so its size is a lower limit. Stiff vibrations are the harmonic ones above 1300 cm⁻¹, of the atoms around the reacting bonds alone. A slab's gap and edges are those of the whole thin slab at its k-points, surface states and underside included, so they aren't the material's own. Where a molecule has no bound empty level, its LUMO is a state of its box. The dipole is the whole cell's, and is positive where its positive end is on top.", "in_order": [{"state": "the surface before the step", "is": "a minimum", "lengths_Å": {"F112–Zr17": 1.88}, "bonded_neighbours_Å": {"Zr17": "F112 1.88, F49 1.99, F70 2.06, F61 2.09, F73 2.10, F77 2.11", "F112": "Zr17 1.88"}, "bader_charges_e": {"Zr17": 2.89, "F112": -0.66}, "gap_eV": {"r²SCAN+rVV10": 5.53, "HSE06-D3(BJ)": 7.03}, "band_edges_from_the_vacuum_eV": {"r²SCAN+rVV10": {"highest_filled": -10.1, "lowest_empty": -4.57}, "HSE06-D3(BJ)": {"highest_filled": -11.23, "lowest_empty": -4.21}}, "dipole_e_Å": 0.5}, {"state": "the arriving gas", "is": "a molecule of C₅H₂O₂F₆", "lengths_Å": {"H136–O149": 1.01}, "stiff_vibrations_per_cm": [1388, 1543, 1665, 2895], "bonded_neighbours_Å": {"H136": "O149 1.01", "O137": "C138 1.23", "O149": "H136 1.01, C144 1.31"}, "bader_charges_e": {"H136": 0.65, "O137": -1.15, "O149": -1.16}, "homo_lumo_gap_eV": {"r²SCAN+rVV10": 3.76, "HSE06-D3(BJ)": 4.67}}, {"state": "the adsorbed complex", "is": "a minimum off the path, the lowest that was found with the gas whole, which may lie at another site", "energy_eV": -1.06, "lengths_Å": {"H136–O149": 0.98, "O137–Zr14": 2.27, "C138–Zr14": 3.41}, "stiff_vibrations_per_cm": [1389, 1452, 1628, 3437], "bonded_neighbours_Å": {"Zr14": "F63 1.93, F107 2.07, F117 2.11, F86 2.14, F70 2.19, F100 2.21, F72 2.27, O137 2.27", "H136": "O149 0.98", "O137": "C138 1.25, Zr14 2.27", "C138": "O137 1.25, C143 1.41, C139 1.54", "O149": "H136 0.98, C144 1.30"}, "bader_charges_e": {"Zr14": 2.92, "H136": 0.67, "O137": -1.22, "C138": 0.93, "O149": -1.14, "sum over the atoms from the gas": 0.08}, "gap_eV": {"r²SCAN+rVV10": 3.52, "HSE06-D3(BJ)": 4.39}, "dipole_e_Å": 1.14, "other_bonds_since_the_reactants": "Zr14–O137 formed"}, {"state": "the path's start", "is": "a minimum", "energy_eV": -0.75, "lengths_Å": {"O137–Zr17": 2.24, "H136–F112": 1.6, "H136–O149": 1.0, "F112–Zr17": 1.96}}, {"state": "the saddle", "is": "a saddle", "energy_eV": -0.19, "lengths_Å": {"O137–Zr17": 2.09, "H136–F112": 0.99, "H136–O149": 1.43, "F112–Zr17": 2.27}, "angles_deg": {"F112–Zr17–O137": 75, "O149–H136–F112": 151, "Zr17–F112–H136": 90}, "imaginary_wavenumber_per_cm": 83, "stiff_vibrations_per_cm": [1431, 1615, 2700], "bonded_neighbours_Å": {"Zr17": "F49 2.00, F61 2.08, F77 2.10, F70 2.11, F73 2.12, F112 2.27, O137 2.09, O149 2.74", "F112": "H136 0.99, Zr17 2.27", "H136": "F112 0.99", "O137": "C138 1.27, Zr17 2.09", "O149": "C144 1.26, Zr17 2.74"}, "bader_charges_e": {"Zr17": 2.9, "F112": -0.73, "H136": 0.73, "O137": -1.23, "O149": -1.22}, "gap_eV": {"r²SCAN+rVV10": 3.38, "HSE06-D3(BJ)": 4.23}, "dipole_e_Å": 0.96}, {"state": "the path's end", "is": "a minimum", "energy_eV": -0.32, "lengths_Å": {"O137–Zr17": 2.11, "H136–F112": 0.93, "H136–O149": 2.11, "F112–Zr17": 2.55}, "stiff_vibrations_per_cm": [1440, 1618, 3934], "bonded_neighbours_Å": {"Zr17": "F49 2.00, F61 2.10, F77 2.12, F73 2.14, F70 2.14, F112 2.55, O137 2.11, O149 2.25", "F112": "H136 0.93, Zr17 2.55", "H136": "F112 0.93", "O137": "C138 1.27, Zr17 2.11", "O149": "C144 1.26, Zr17 2.25"}, "bader_charges_e": {"Zr17": 2.89, "F112": -0.72, "H136": 0.74, "O137": -1.21, "O149": -1.21}, "gap_eV": {"r²SCAN+rVV10": 3.52, "HSE06-D3(BJ)": 4.39}, "dipole_e_Å": 1.1, "other_bonds_since_the_reactants": "Zr17–O149 formed"}, {"state": "the surface after the step", "is": "a minimum", "lengths_Å": {"O137–Zr17": 2.14}, "stiff_vibrations_per_cm": [1434, 1618], "bonded_neighbours_Å": {"Zr17": "F49 1.92, F77 2.12, F73 2.13, F70 2.13, F61 2.14, O137 2.14, O149 2.16", "O137": "C138 1.27, Zr17 2.14", "O149": "C144 1.26, Zr17 2.16"}, "bader_charges_e": {"Zr17": 2.87, "O137": -1.21, "O149": -1.21}, "gap_eV": {"r²SCAN+rVV10": 3.51, "HSE06-D3(BJ)": 4.36}, "band_edges_from_the_vacuum_eV": {"r²SCAN+rVV10": {"highest_filled": -8.06, "lowest_empty": -4.55}, "HSE06-D3(BJ)": {"highest_filled": -8.58, "lowest_empty": -4.22}}, "dipole_e_Å": 0.92, "other_bonds_since_the_reactants": "Zr17–O149 formed"}, {"state": "the leaving gas", "is": "a molecule of HF", "lengths_Å": {"H136–F112": 0.92}, "stiff_vibrations_per_cm": [4093], "bonded_neighbours_Å": {"F112": "H136 0.92", "H136": "F112 0.92"}, "bader_charges_e": {"F112": -0.72, "H136": 0.72}, "homo_lumo_gap_eV": {"r²SCAN+rVV10": 9.74, "HSE06-D3(BJ)": 10.74}}]}, "structures": {"about": "Positions in Å of the reacting groups and the atoms that hold them, with the vacuum along +z. The minima and saddles are r²SCAN+rVV10's. The slab is periodic in its plane, so two bonded atoms may be printed a cell apart.", "the path's start": "Zr17 1.11 2.70 14.84; F49 -0.49 1.52 14.73; F61 -0.07 4.39 14.29; F70 2.34 1.07 14.27; F73 2.70 4.05 14.48; F77 0.88 2.73 12.74; F112 0.42 3.43 16.52; H136 1.61 4.01 17.43; O137 2.52 2.15 16.50; C138 3.63 2.24 17.05; C139 4.45 0.94 17.18; F140 5.75 1.13 16.98; F141 4.28 0.44 18.41; F142 4.02 0.01 16.31; C143 4.17 3.39 17.64; C144 3.42 4.48 18.00; C145 4.12 5.62 18.75; F146 5.37 5.78 18.31; F147 3.47 6.77 18.62; F148 4.18 5.30 20.06; O149 2.15 4.68 17.92; H150 5.22 3.38 17.93", "the saddle": "Zr17 1.06 2.71 14.85; F49 -0.46 1.44 14.60; F61 -0.11 4.36 14.36; F70 2.35 1.13 14.30; F73 2.70 4.01 14.43; F77 0.89 2.74 12.75; F112 -0.40 2.97 16.56; H136 0.07 3.80 16.83; O137 2.13 2.20 16.57; C138 2.82 2.64 17.54; C139 3.71 1.55 18.16; F140 4.47 2.01 19.16; F141 2.95 0.55 18.62; F142 4.52 1.05 17.21; C143 2.84 3.92 18.05; C144 1.99 4.91 17.54; C145 2.04 6.31 18.18; F146 3.25 6.59 18.68; F147 1.70 7.26 17.31; F148 1.16 6.33 19.19; O149 1.11 4.77 16.65; H150 3.52 4.17 18.84", "the path's end": "Zr17 1.06 2.73 14.88; F49 -0.47 1.47 14.63; F61 -0.19 4.35 14.39; F70 2.38 1.16 14.26; F73 2.76 3.93 14.39; F77 0.87 2.76 12.76; F112 -0.78 2.89 16.64; H136 -0.70 3.74 17.01; O137 1.88 1.79 16.58; C138 2.74 2.17 17.43; C139 3.54 1.01 18.04; F140 4.50 1.44 18.85; F141 2.73 0.20 18.71; F142 4.11 0.31 17.05; C143 2.95 3.47 17.85; C144 2.08 4.46 17.38; C145 1.97 5.78 18.15; F146 3.12 6.11 18.75; F147 1.57 6.79 17.38; F148 1.04 5.61 19.12; O149 1.25 4.34 16.44; H150 3.68 3.70 18.61"}, "notes_on_the_results": {"doubts": ["In the adsorbed complex, from which the barrier counts, the gas is bonded to Zr14 and not to the reacting site. It binds there by 1.06 eV in r²SCAN+rVV10, so much of that value may be its release, and not the reaction's own barrier."]}, "run_times": ["search for a molecule's low forms with the learned potential OrbMol-v2, 2 runs (2 to 15 atoms): 16 to 82 s each on 8 vCPUs (AMD EPYC).", "search for the step's paths with the learned potential PET-MAD and D3(BJ) (150 atoms): 10,803 s on 16 vCPUs (AMD EPYC).", "r²SCAN+rVV10 relaxation in our DFT code, with the learned potential PET-MAD choosing the steps, 10 runs (135 to 150 atoms): 48 to 573 s each on 16 vCPUs (AMD EPYC, Intel Xeon).", "r²SCAN+rVV10 single point in our DFT code, with a search for lower electronic states, 13 runs (135 to 150 atoms): 111 to 894 s each on 16 vCPUs (AMD EPYC, Intel Xeon, Intel Xeon 6975P-C, Intel Xeon Platinum 8259CL).", "r²SCAN+rVV10 relaxation of a molecule in our DFT code, with the learned potential PET-MAD choosing the steps, 3 runs (2 to 15 atoms): 15 to 44 s each on 8 vCPUs (AMD EPYC, Intel Xeon).", "r²SCAN+rVV10 single point of a molecule in our DFT code, with a search for lower electronic states, 4 runs (2 to 15 atoms): 14 to 38 s each on 8 vCPUs (AMD EPYC, Intel Xeon).", "r²SCAN+rVV10 search for saddles and their ends in our DFT code, with the learned potential PET-MAD choosing the steps (150 atoms): 2,134 s on 16 vCPUs (Intel Xeon).", "rev-vdW-DF2 single point of a molecule in our DFT code, with a search for lower electronic states, 3 runs (2 to 15 atoms): 14 to 22 s each on 8 vCPUs (AMD EPYC).", "RPBE single point of a molecule in our DFT code, with a search for lower electronic states, 3 runs (2 to 15 atoms): 8 to 12 s each on 8 vCPUs (AMD EPYC).", "HSE06-D3(BJ) single point of a molecule in our DFT code, with a search for lower electronic states, 2 runs (15 atoms): 17 to 19 s each on one H200.", "ωB97M-V single point of a molecule in our DFT code, with a search for lower electronic states, 2 runs (15 atoms): 18 to 22 s each on one H200.", "HSE06-D3(BJ) single point of a molecule in our DFT code, with a search for lower electronic states, 2 runs (2 atoms): 13 to 19 s each on 8 vCPUs (AMD EPYC).", "ωB97M-V single point of a molecule in our DFT code, with a search for lower electronic states, 2 runs (2 atoms): 36 to 66 s each on 8 vCPUs (AMD EPYC).", "rev-vdW-DF2 single point in our DFT code, with a search for lower electronic states, 3 runs (135 to 148 atoms): 48 to 299 s each on 16 vCPUs (AMD EPYC, Intel Xeon).", "RPBE single point in our DFT code, with a search for lower electronic states, 3 runs (135 to 148 atoms): 36 to 408 s each on 16 vCPUs (AMD EPYC, AMD EPYC 9755).", "HSE06-D3(BJ) single point in our DFT code, with a search for lower electronic states, 2 runs (135 to 148 atoms): 815 to 883 s each on 16 vCPUs (Intel Xeon).", "ωB97M-V single point in our DFT code, with a search for lower electronic states (135 atoms): 2,100 s on 16 vCPUs (AMD EPYC).", "rev-vdW-DF2 single points on 4 structures in our DFT code, with a search for lower electronic states (150 atoms): 523 s on 16 vCPUs (AMD EPYC 9755).", "RPBE single points on 4 structures in our DFT code, with a search for lower electronic states (150 atoms): 564 s on 16 vCPUs (AMD EPYC 9755).", "HSE06-D3(BJ) single points on 4 structures in our DFT code, with a search for lower electronic states (150 atoms): 97 s on one H100.", "ωB97M-V single points on 4 structures in our DFT code, with a search for lower electronic states (150 atoms): 289 s on one H100.", "r²SCAN+rVV10 force constants by finite differences in our DFT code, 5 runs (135 to 150 atoms): 1,124 to 2,960 s each on 16 vCPUs (AMD EPYC 9755, Intel Xeon, Intel Xeon 6975P-C).", "r²SCAN+rVV10 force constants by finite differences in our DFT code, 2 runs (2 to 15 atoms): 41 to 146 s each on 8 vCPUs (AMD EPYC).", "search for bound states with the learned potential PET-MAD and D3(BJ) (150 atoms): 567 s on 16 vCPUs (AMD EPYC).", "HSE06-D3(BJ) single point in our DFT code, with a search for lower electronic states (135 atoms): 21 s on one H200.", "ωB97M-V single point in our DFT code, with a search for lower electronic states (135 atoms): 58 s on one H100.", "search for low forms with the learned potential PET-MAD and D3(BJ) (148 atoms): 2,533 s on 16 vCPUs (AMD EPYC).", "a run of our DFT code that needed more memory (148 atoms): 1,684 s on 16 vCPUs (Intel Xeon).", "ωB97M-V single point in our DFT code, with a search for lower electronic states (148 atoms): 2,051 s on 32 vCPUs (Intel Xeon).", "r²SCAN+rVV10 relaxation of a molecule in our DFT code, with the learned potential OrbMol-v2 choosing the steps, 2 runs (2 to 15 atoms): 12 to 27 s each on 16 vCPUs (AMD EPYC).", "r²SCAN+rVV10 single point of a molecule in our DFT code, with a search for lower electronic states (15 atoms): 29 s on 16 vCPUs (AMD EPYC).", "rev-vdW-DF2 single point of a molecule in our DFT code, with a search for lower electronic states (15 atoms): 20 s on 16 vCPUs (AMD EPYC).", "RPBE single point of a molecule in our DFT code, with a search for lower electronic states (15 atoms): 13 s on 16 vCPUs (AMD EPYC)."]}